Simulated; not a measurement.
{"material": "amorphous Zr₇₀La₃₀ oxide", "nominal_atomic_percent": {"La": 10.53, "O": 64.91, "Zr": 24.56}, "how_its_cells_were_made": "The learned potential PET-MAD-S 1.6 cooled 6 melts of about 98 atoms (starting temperature 3600 to 4200 K) at 79 to 93 K/ps, with its pressure corrected to DFT's, to 45% of their starting temperature, and then to 300 K in a few ps. VASP, in r²SCAN+rVV10 without spin, then relaxed each glass's atoms and volume at 0 K. Springs kept the hot anions from pairing. So fast a quench leaves more disorder than a real glass has, and the composition may really crystallise or unmix.", "cell": "Number 6 of 6. One cell's values scatter about the glass's.", "atoms_in_the_cell": {"La": 10, "O": 65, "Zr": 25}, "structure": {"method": "A learned potential's quench, last relaxed in r²SCAN+rVV10 by our DFT code.", "cubic_cell_side_angstrom": 11.092, "positions_angstrom": {"La": [[7.64, 9.31, 1.23], [3.86, 8.58, 0.26], [3.95, 3.98, 0.86], [9.23, 8.06, 7.79], [0.6, 0.98, 6.79], [0.42, 9.25, 1.89], [6.39, 4.88, 6.24], [3.61, 8.3, 7.46], [9.48, 3.28, 5.02], [0.67, 4.45, 2.45]], "O": [[2.93, 1.35, 6.31], [10.71, 10.44, 8.44], [4.37, 6.17, 6.7], [5.67, 4.88, 8.61], [5.61, 7.91, 9.61], [9.76, 8.28, 0.92], [5.32, 2.33, 7.15], [4.39, 1.4, 4.16], [8.32, 6.24, 9.03], [4.62, 10.63, 8.18], [10.96, 7.93, 3.72], [11.01, 10.5, 5.17], [8.08, 6.56, 5.8], [8.75, 8.95, 5.39], [7.56, 6.94, 0.53], [8.02, 3.37, 7.44], [6.68, 2.73, 1.89], [4.82, 9.26, 5.42], [2.2, 9.91, 6.38], [1.98, 4.97, 4.46], [0.7, 2.64, 5.07], [2.3, 8.8, 9.39], [6.78, 8.61, 7.29], [3.06, 3.32, 9.4], [8.25, 0.87, 0.24], [4.12, 5.87, 2.54], [9.33, 10.31, 2.66], [2.53, 2.9, 2.85], [5.33, 1.9, 9.88], [4.19, 1.59, 1.18], [4.49, 4.2, 4.88], [7.51, 0.44, 8.44], [0.46, 0.63, 2.5], [7.81, 5.33, 3.16], [7.06, 2.87, 5.07], [5.97, 5.13, 0.74], [1.72, 7.55, 0.72], [9.26, 1.19, 6.22], [9.9, 5.57, 1.49], [8.3, 9.46, 9.7], [7.6, 7.98, 3.31], [10.48, 5.32, 4.48], [3.61, 6.15, 9.99], [10.65, 10.88, 11.09], [10.82, 7.51, 9.62], [6.39, 0.06, 2.3], [8.64, 1.44, 3.53], [1.77, 4.72, 0.29], [2.59, 10.44, 3.47], [2.41, 7.41, 5.34], [5.78, 10.32, 10.85], [5.47, 8.24, 1.76], [10.51, 4.43, 7.12], [1.92, 1.0, 9.0], [2.3, 10.48, 0.56], [6.96, 0.09, 5.23], [8.26, 4.3, 10.6], [5.7, 6.77, 4.51], [10.98, 4.87, 9.84], [2.4, 4.03, 6.82], [1.91, 6.23, 8.03], [10.29, 2.25, 9.24], [11.01, 7.36, 6.45], [1.28, 2.12, 0.59], [9.79, 3.08, 2.05]], "Zr": [[1.46, 6.5, 10.12], [9.49, 6.66, 10.97], [1.22, 10.42, 9.86], [0.84, 8.69, 5.33], [6.37, 9.78, 8.95], [2.86, 2.99, 4.95], [2.44, 0.97, 2.05], [9.19, 6.88, 4.14], [0.9, 5.42, 6.25], [3.61, 5.0, 8.25], [6.7, 8.46, 5.27], [6.04, 1.13, 0.48], [1.11, 3.08, 10.07], [8.17, 4.19, 1.5], [6.13, 6.54, 2.42], [9.08, 10.84, 4.68], [3.63, 10.82, 5.1], [6.4, 1.54, 3.61], [7.16, 1.58, 6.79], [3.74, 6.07, 4.54], [6.44, 6.08, 10.01], [9.25, 0.24, 9.6], [4.03, 1.5, 8.43], [9.78, 1.04, 1.78], [9.32, 4.08, 8.81]]}}, "density": {"method": "The volume that VASP's r²SCAN+rVV10 gave after the learned potential's quench.", "known_error": "It was 4% from the measured density (root mean square) in 45 oxide glasses and dense films.", "g_per_cm3": 5.73}, "thermal_conductivity": {"method": "Calculated by the harmonic theory of Allen and Feldman, in r²SCAN+rVV10 without spin, by our plane-wave PAW DFT code. That relaxed the cell's atoms again at its volume, to 0.003 eV/Å, and found its force constants by perturbation theory, at 500 eV and Γ. They were interpolated to 4×4×4 wavevectors, with the long-ranged forces of the Born charges. A mode's diffusivity sums its couplings to the others by the heat flux, and we gave that sum's delta function a Gaussian's standard deviation of 1 meV, which is four spacings of the lower half of the modes. The modes have Bose–Einstein statistics, and the structure is frozen at every temperature. Anharmonicity, the long free paths of sound waves, any electrons' heat and a film's interfaces are left out.", "known_error": "It usually reads low, and it failed its check on films. For about 55 bulk oxide glasses at room temperature, it gave a median 0.8 of the measured value, and 0.65 to 1.1 for eight in ten. About a quarter of those were measured as diffusivities, which we multiplied by our own heat capacities. For 19 oxide and nitride films the median was 0.8 too, but that range was 0.5 to 1.6, and it predicted the changes between one laboratory's films no better than assuming none. In–Zn and In–Ga–Zn oxides read 0.45 to 0.75, and no oxide of Hf or Zr could be checked. Other temperatures are nearly unchecked, and the cold values can be much lower still, as Si₃N₄'s was at 100 K.", "at_300_k_w_per_m_k": 0.887, "along_x_y_and_z_at_300_k_w_per_m_k": [0.964, 0.829, 0.866], "by_temperature_w_per_m_k": {"100 K": 0.445, "150 K": 0.621, "200 K": 0.745, "250 K": 0.829, "300 K": 0.887, "400 K": 0.956, "500 K": 0.994, "600 K": 1.02}}, "dielectric_response": {"method": "Perturbation theory in r²SCAN+rVV10 by our DFT code, on a shifted 2×2×2 mesh, with the ions' part from the harmonic modes at Γ. One soft mode can dominate that part in a cell.", "known_error": "These weren't themselves checked against measurements. In 356 oxide cells both constants were a median 2% above those of a method in VASP, whose static constant erred by about 25% against measured oxides. That one was 1.6 to 1.8 times too high for five of nine films with much La or Zr, and only 0.4 to 0.6 of the four highest measured constants, those of Nb₂O₅, SrTa₂O₆, LaLuO₃ and a bismuth borate.", "electronic_dielectric_constant": 4.56, "static_dielectric_constant": 26.4, "mean_born_charges_e": {"La": 4.29, "O": -2.62, "Zr": 5.11}}, "run_times": ["r²SCAN+rVV10 relaxation, perturbation theory with a field and Allen–Feldman sums in our DFT code (100 atoms): 541 s on 16 vCPUs (AMD EPYC)."]}